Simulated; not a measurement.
{"formula": "FeNb2Se4", "space_group": "C2/m", "property": "plasma frequency and Fermi velocity", "method": {"name": "r²SCAN", "program": "The DFT code and BoltzTraP2 26.3.1", "known_error": "In our tests on 28 metals, its plasma frequencies missed the measured ones by 13% in the median and were mostly too high, most of all in the magnets Fe and FeSn, at 1.7 and 2.6 times the measured."}, "notes": ["BoltzTraP2 interpolated the bands from 4736 irreducible k-points. The sums over the Fermi surface are at 300 K, without spin–orbit coupling. The plasma frequency is Drude's, unscreened. All electrons are taken to have one mean free path λ, which isn't calculated. Correlations that make electrons heavier are left out.", "These are the figures of the magnetic order that is given, and can change much with that order.", "The remaining notes are on the crystal's structure and ground state.", "Without a U, r²SCAN can turn an insulating sulfide or selenide with moments into a metal, as r²SCAN did GaV₄S₈ in our tests, though most such metals had no gap in HSE06 either.", "r²SCAN can give a metal moments that are too large, or that the real one lacks, and can choose the wrong order.", "r²SCAN puts the magnetic metals Cr, Fe and Co too low in energy beside many of their compounds, so this crystal's energy above the hull may be too high."], "structure": {"cell": {"a": 13.887, "b": 3.508, "c": 6.327, "beta": 116.1}, "sites": [["Fe", "2a", 0, 0, 0], ["Nb", "4i", 0.2554, 0, 0.3161], ["Se", "4i", 0.1026, 0, 0.4428], ["Se", "4i", 0.3627, 0, 0.0251]], "relaxed_in": "r²SCAN", "starting_structure": "a calculated one from the Alexandria database"}, "values": {"plasma_frequency_eV": 1.47, "rms_fermi_velocity_1e5_m_per_s": 2.35, "resistivity_times_mean_free_path_1e-16_ohm_m2": 58.0, "lowest_plasma_frequency_eV": 0.95, "highest_plasma_frequency_eV": 1.88, "resistivity_times_mean_free_path_along_best_axis_1e-16_ohm_m2": 38.4, "resistivity_times_mean_free_path_along_worst_axis_1e-16_ohm_m2": 125}, "ground_state": {"method": "r²SCAN", "program": "dft", "energy_above_hull_meV_per_atom": 62, "magnetic_order": "antiferromagnetic"}, "notes_on_the_results": {"notes": ["The plasma frequency is 1.88 eV along b, 1.43 at 31° from the normal to the ab plane and 0.95 at 12° from [10−1], with a root mean square of 1.47. On their own k-mesh, these sums have 0.30 states per eV and atom at the Fermi level.", "The resistivity times λ is 38.4 × 10⁻¹⁶ Ω m² along b, 56.5 at 31° from [101] and 125 at 14° from [10−1], with a harmonic mean of 58.0."]}, "run_times": {"this_property": ["r²SCAN single point with band energies, 18 runs (14 atoms, 384 k-points, spin-polarised): from 42 s (bands at 88 k-points) to 3.1 min (bands at 592 k-points) on 16 vCPUs (AMD EPYC), summing to 32 min.", "BoltzTraP2, band interpolation and Boltzmann transport, 4 runs (14 atoms, 14 bands): from 4 s (88 irreducible k-points) to 11 s (1,564 irreducible k-points) on 4 vCPUs (AMD EPYC), summing to 24 s.", "BoltzTraP2, band interpolation and Boltzmann transport (14 atoms, 14 bands, 4,736 irreducible k-points): 72 s on 32 vCPUs (AMD EPYC).", "Together these used 9.2 vCPU-hours."]}}